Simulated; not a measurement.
{"formula": "C14H20Cl2N2Na2O7S2", "space_group": "C2", "property": "band gap", "method": {"name": "HSE06, without phonons or spin–orbit coupling, but for the values that name the coupling", "program": "dft"}, "notes": ["HSE06's band edges were sought on its k-mesh, at points where the ground state's bands lie at or near their edges, and where its own levels pointed to a narrower gap. So a place that symmetry doesn't fix is usually taken from those bands, and is only rough.", "Coordinates of k are in the reciprocal axes of the conventional cell."], "values": {"band_gap_eV": 4.73, "gap_type": "indirect", "valence_top_at": "zone-boundary point k = (0.5, 0.5, −0.5)", "conduction_bottom_at": "near k = (0.43, 0, 0.19)", "least_direct_gap_eV": 4.76, "least_direct_gap_at": "near k = (0.33, 0.2, 0.33)", "band_gap_with_spin_orbit_eV": 4.73}, "structure": {"cell": {"a": 10.746, "b": 6.477, "c": 14.363, "beta": 100.43}, "sites": [["Na", "4c", 0.1442, -0.002, 0.9748], ["C", "4c", 0.0427, 0.8678, 0.6962], ["C", "4c", 0.0972, 0.8837, 0.3361], ["C", "4c", 0.1398, 0.4165, 0.5971], ["C", "4c", 0.146, 0.9651, 0.4252], ["C", "4c", 0.1854, 0.8204, 0.2805], ["C", "4c", 0.1851, 0.3377, 0.6866], ["C", "4c", 0.2247, 0.4803, 0.5407], ["O", "2a", 0, 0.2732, 0], ["O", "4c", 0.0593, 0.8691, 0.1061], ["O", "4c", 0.2068, 0.6738, 0.9093], ["O", "4c", 0.2457, 0.1625, 0.8666], ["N", "4c", 0.0422, 0.529, 0.1683], ["H", "4c", 0.0165, 0.3663, 0.0546], ["H", "4c", 0.0385, 0.4295, 0.5734], ["H", "4c", 0.071, 0.7079, 0.7114], ["H", "4c", 0.0739, 0.955, 0.7612], ["H", "4c", 0.0929, 0.9259, 0.6421], ["H", "4c", 0.0803, 0.0181, 0.469], ["H", "4c", 0.1202, 0.2902, 0.7318], ["H", "4c", 0.1278, 0.6098, 0.8774], ["H", "4c", 0.1916, 0.5422, 0.4704], ["H", "4c", 0.2527, 0.7074, 0.8591], ["S", "4c", 0.1374, 0.7171, 0.1648], ["Cl", "4c", 0.1159, 0.3354, 0.2445]], "relaxed_in": "r²SCAN+rVV10", "starting_structure": "a measured one from the Crystallography Open Database"}, "ground_state": {"method": "r²SCAN+rVV10", "program": "dft", "energy_above_hull_meV_per_atom": 270, "band_gap_eV": 3.72, "magnetic_order": "none"}, "notes_on_the_results": {"notes": ["Spin–orbit coupling doesn't change the gap in r²SCAN on this structure, and so is taken not to change HSE06's.", "The remaining notes are on the crystal's structure and ground state.", "Its volume ends 5% smaller than in the measured structure from which it began. The calculation leaves out thermal and zero-point expansion."], "on_the_method": {"known_error": "In our tests on crystals other than halides to which it gave 4 to 6 eV, HSE06 missed 14 measured band gaps by 0.4 eV on average, nearly always too narrow, and 28 edges of absorption by as much, either way."}}, "run_times": {"this_property": ["HSE06 single point with band energies (49 atoms, 15 k-points, bands at 8 k-points): 87 s on 16 vCPUs (AMD EPYC).", "r²SCAN single point, 2 runs (49 atoms): 11 s (24 k-points) and 23 s (96 k-points) on 16 vCPUs (AMD EPYC).", "r²SCAN single point with band energies, 3 runs (49 atoms, 24 k-points): from 12 s (bands at 11 k-points) to 23 s (bands at 35 k-points) on 16 vCPUs (AMD EPYC), summing to 57 s.", "r²SCAN+SOC single point with band energies (49 atoms, 24 k-points, with a search for the band edges over many further k-points): 83 s on 16 vCPUs (AMD EPYC).", "Together these used 70 vCPU-minutes.", "Of these, the runs added for a study of the band edges with spin–orbit coupling (methods run: r²SCAN, r²SCAN+SOC) used 46 vCPU-minutes.", "A calculation may also rest on runs that weren't added for it."]}}